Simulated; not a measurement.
{"formula": "Zr3Cu", "space_group": "Imm2", "property": "plasma frequency and Fermi velocity", "method": {"name": "r²SCAN", "program": "The DFT code and BoltzTraP2 26.3.1", "known_error": "In our tests on 28 metals, its plasma frequencies missed the measured ones by 13% in the median and were mostly too high, most of all in the magnets Fe and FeSn, at 1.7 and 2.6 times the measured."}, "notes": ["BoltzTraP2 interpolated the bands from 1110 irreducible k-points. The sums over the Fermi surface are at 300 K, without spin–orbit coupling. The plasma frequency is Drude's, unscreened. All electrons are taken to have one mean free path λ, which isn't calculated. Correlations that make electrons heavier are left out."], "caution": "The crystal's structure or ground state is in some doubt; see the notes after the results.", "values": {"plasma_frequency_eV": 3.37, "rms_fermi_velocity_1e5_m_per_s": 3.25, "resistivity_times_mean_free_path_1e-16_ohm_m2": 14.9, "lowest_plasma_frequency_eV": 2.77, "highest_plasma_frequency_eV": 3.81, "resistivity_times_mean_free_path_along_best_axis_1e-16_ohm_m2": 12.4, "resistivity_times_mean_free_path_along_worst_axis_1e-16_ohm_m2": 20.4}, "structure": {"cell": {"a": 3.2, "b": 9.741, "c": 5.216}, "sites": [["Zr", "2a", 0, 0, 0], ["Zr", "4d", 0, 0.2147, 0.4242], ["Cu", "2b", 0, 0.5, 0.0728]], "relaxed_in": "r²SCAN", "starting_structure": "a calculated one from the Alexandria database"}, "ground_state": {"method": "r²SCAN", "program": "dft", "energy_above_hull_meV_per_atom": 63, "magnetic_order": "none"}, "notes_on_the_results": {"notes": ["The plasma frequency is 3.81 eV along a, 3.46 along c and 2.77 along b, with a root mean square of 3.37. On their own k-mesh, these sums have 0.84 states per eV and atom at the Fermi level.", "The resistivity times λ is 12.4 × 10⁻¹⁶ Ω m² along a, 13.9 along c and 20.4 along b, with a harmonic mean of 14.9.", "The remaining notes are on the crystal's structure and ground state.", "Another structure of this formula, one from Alexandria in space group P4/mmm, lies 38 meV per atom below the crystal."]}, "run_times": {"this_property": ["r²SCAN single point with band energies, 4 runs (4 atoms, 540 k-points): from 18 s (bands at 159 k-points) to 35 s (bands at 320 k-points) on 4 vCPUs (Intel Xeon), summing to 1.9 min.", "r²SCAN single point with band energies (4 atoms, 540 k-points, bands at 1,110 k-points): 25 s on 16 vCPUs (Intel Xeon).", "BoltzTraP2, band interpolation and Boltzmann transport, 3 runs (4 atoms, 4 bands): from 3 s (159 irreducible k-points) to 8 s (1,110 irreducible k-points) on 4 vCPUs (AMD EPYC), summing to 14 s.", "Together these used 15 vCPU-minutes."]}}